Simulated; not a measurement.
{"fragment": "I2", "formula": "I2", "face": "Pt(111)", "about": "Part of a network of reactions for the thermal atomic layer deposition of Pt on itself. The slab was cut from the crystal at rev-vdW-DF2's lattice (a = 3.954 Å), and is 6.8 Å thick, with its lowest 50% of atoms held. In rev-vdW-DF2's tests of this slab with Cl, CO and an adatom, a finer k-mesh than the energies' moved an energy of adsorption by up to 0.02 eV (1.5%), a wider cell (where the site was the same) by 0.03 eV (1.7%), and more held layers by 0.04 eV (2.7%), where the percentages are of those energies' mean size.", "method": "Plane-wave PAW DFT. rev-vdW-DF2 made the structures and vibrations, from starts that learned potentials proposed, and r²SCAN+rVV10, optB88-vdW and RPBE are single points on those structures. optB88-vdW is close kin to rev-vdW-DF2, so their agreement shows little, and RPBE has no dispersion, so it binds large fragments too weakly. A star marks what is adsorbed. Each fragment is alone in its cell on a clean face, where a film that grows is crowded and rough. Energies are electronic, with no zero-point energy unless they say so. The slab is Pt76, with its lowest 38 atoms held, in a cell of 1.29 nm² by 22.5 Å, with a dipole correction. Its k-mesh is 2×2 shifted for structures and 3×3 shifted for energies, which are extrapolated from a Gaussian smearing of 0.2 eV. Each energy had a search for lower electronic states. rev-vdW-DF2's also tested for a magnet, and the other methods have spin only where it found one. Free molecules and solids were relaxed in rev-vdW-DF2 too, in cells and meshes of their own, and each method has one cutoff for them and the slab. Atoms count as bonded within 1.22 times the sum of their covalent radii plus 0.1 Å, and hollows of different stacking aren't told apart. Wavenumbers are with the slab held still, so by the reduced mass the stretch of a bond to one of its atoms is too low, by up to about half where that atom is much the lighter.", "search": "The learned potential PET-MAD relaxed 40 starts, which were made by docking it at random sites. Another learned potential relaxed 48 more starts. DFT relaxed 2 of the proposed structures.", "known_errors": ["Against 9 binding energies of H, O and small molecules on Ru, Rh and Ir, derived from measurements, the mean absolute error was 0.33 eV (29% of the mean size) in rev-vdW-DF2, 0.49 (43%) in r²SCAN+rVV10, 0.33 (29%) in optB88-vdW and 0.29 (25%) in RPBE. In rev-vdW-DF2, all of them were too strong. RPBE's error is mostly that of NH₃ and two alkanes, which it binds too weakly or not at all. In rev-vdW-DF2, 7 differences between them of over 0.2 eV (0.61 on average) were 25% off, and 100% had the right sign. So rev-vdW-DF2 missed our pass mark (0.2 eV and 25%, with differences under 50% off and 85% right in sign). Trends between faces are barely tested. No measured case had a halogen, a precursor or a large ligand, or was on Mo or a compound.", "A random 75 early fragments were searched again, about three times as hard and from another seed. In rev-vdW-DF2 that found a state over 0.1 eV lower (3% of a mean formation energy) in 6 of them, by at most 0.8 eV. The larger ones among them had had about 50 to 65 starts on PET-MAD, where later ones have 112."], "first_starts_that_became_something_else_on_PET-MAD": {"2 I*": 40}, "outcome": "No minimum was found in which it stays whole. In rev-vdW-DF2 the lowest of its starts relaxed to 2 I*.", "run_times": ["a search for a fragment's poses with the learned potential PET-MAD (78 atoms): 134 s on 16 vCPUs (AMD EPYC).", "relaxations with a learned potential, and not DFT (78 atoms): 9 s on one shared H100.", "rev-vdW-DF2 relaxation of a slab, 3 runs (76 to 78 atoms): 85 to 192 s each on 16 vCPUs (AMD EPYC, Intel Xeon).", "rev-vdW-DF2 single point on a slab, with a search for lower electronic states, 2 runs (76 atoms): 46 to 482 s each on 16 vCPUs (AMD EPYC, Intel Xeon).", "r²SCAN+rVV10 single point on a slab, with a search for lower electronic states (76 atoms): 208 s on 16 vCPUs (AMD EPYC).", "optB88-vdW single point on a slab, with a search for lower electronic states (76 atoms): 71 s on 16 vCPUs (AMD EPYC).", "RPBE single point on a slab, with a search for lower electronic states (76 atoms): 78 s on 16 vCPUs (AMD EPYC)."]}